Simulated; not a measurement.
{"formula": "Ca5GaBi6", "space_group": "C2/m", "property": "relaxed structure and formation energy", "method": {"name": "r²SCAN+rVV10", "program": "dft"}, "notes": ["The values with spin–orbit coupling rest on a further run, with no atom moved. All the others leave it out.", "The hull is built from a list of measured and predicted phases of these elements, in the same method. Most of those were relaxed by a learned potential and then loosely by DFT, which in a few left the potential's cell as it was.", "Without spin–orbit coupling, which lowers free atoms of Tl, Pb, Bi and Po, the cohesive energy is too high.", "A label such as Ca1 counts that element's sites, in the structure's order.", "The crystal's structure is within 0.1 Å of space group Immm.", "The formation energy is relative to fcc Ca, α-Ga and rhombohedral Bi.", "Our list of phases has no other structure of this formula, so none was compared."], "values": {"formation_energy_eV_per_atom": -0.701, "energy_above_hull_meV_per_atom": 105, "cohesive_energy_eV_per_atom": 3.15, "band_gap_eV": 0.0, "states_at_fermi_level_per_eV_per_atom": null, "unenhanced_sommerfeld_coefficient_mJ_per_K2_per_mol_of_atoms": null, "density_g_per_cm3": 7.19, "volume_Å3_per_atom": 29.35, "magnetic_order": "none", "formation_energy_with_spin_orbit_eV_per_atom": -0.692, "band_gap_with_spin_orbit_eV": 0.0, "states_at_fermi_level_with_spin_orbit_per_eV_per_atom": null, "dimensions_of_bonding": 3, "is_polar": false, "nearest_neighbours_Å": {"Ca–Bi": 3.24, "Ca–Ga": 3.38}, "neighbours": {"Ca1": "8 Bi (4 at 3.31 and 4 at 3.44 Å) and 4 Ca (2 at 3.68 and 2 at 3.69 Å)", "Ca2": "8 Bi (6 at 3.36 and 2 at 3.44 Å) and 4 Ca at 3.68 to 3.82 Å", "Ca3": "8 Bi (2 at 3.24, 4 at 3.41 and 2 at 3.66 Å), 2 Ga at 3.38 Å and 2 Ca at 3.80 and 3.82 Å", "Ga": "4 Ca at 3.38 Å and 8 Bi (4 at 3.43 and 4 at 3.47 Å) [cuboctahedron]", "Bi1": "6 Ca (2 at 3.24, 2 at 3.31 and 2 at 3.44 Å), 2 Ga at 3.43 Å and 4 Bi at 3.64 Å [cuboctahedron]", "Bi2": "7 Ca at 3.36 to 3.66 Å, 1 Ga at 3.47 Å and 4 Bi (1 at 3.57, 1 at 3.59 and 2 at 3.64 Å) [cuboctahedron]"}, "lowest_mixture_of_other_formulas": [{"formula": "Ca5Ga2Bi6", "space_group": "Pbam", "share_of_atoms": 0.443, "formation_energy_eV_per_atom": -0.751, "structure_is_by_analogy": true}, {"formula": "Ca11GaBi9", "space_group": "Iba2", "share_of_atoms": 0.318, "formation_energy_eV_per_atom": -1.006, "structure_is_by_analogy": true}, {"formula": "CaBi2", "space_group": "Cmcm", "share_of_atoms": 0.239, "formation_energy_eV_per_atom": -0.641, "structure_is_from": "the Materials Project"}], "energy_above_that_mixture_meV_per_atom": 105}, "structure": {"cell": {"a": 16.363, "b": 8.961, "c": 5.044, "beta": 107.76}, "sites": [["Ca", "2a", 0, 0, 0], ["Ca", "4i", 0.1721, 0, 0.6717], ["Ca", "4i", 0.3556, 0, 0.3563], ["Ga", "2b", 0, 0.5, 0], ["Bi", "4h", 0, 0.2399, 0.5], ["Bi", "8j", 0.1685, 0.2472, 0.1674]], "relaxed_in": "r²SCAN+rVV10", "before_relaxation": {"source": "a calculated one from the Alexandria database", "space_group": "C2/m", "cell": {"a": 16.478, "b": 9.056, "c": 5.137, "beta": 107.54}, "sites": [["Ca", "2a", 0, 0, 0], ["Ca", "4i", 0.172, 0, 0.6727], ["Ca", "4i", 0.3541, 0, 0.3538], ["Ga", "2b", 0, 0.5, 0], ["Bi", "4h", 0, 0.2404, 0.5], ["Bi", "8j", 0.1681, 0.247, 0.1685]]}}, "notes_on_the_results": {"notes": ["DFT reaches this structure both by itself and after a learned potential has taken the relaxation's first steps. No distortion of lower symmetry was looked for, except any that an order of spins or orbitals brings, so the crystal may be unstable against one.", "No moments survive from a start with parallel spins.", "No value is given for the states at the Fermi level or the Sommerfeld coefficient, since the k-mesh may be too coarse for them."], "on_the_method": {"known_error": "On compounds with a large volume per atom in our tests, it missed measured formation enthalpies by 0.06 eV per atom and volumes by 1.7% on average. Its competing phases and elements may have used any of our builds. Put on one zero, their energies agreed within 0.13 meV per atom in nine of ten, but about one magnetic run in fifty ended in another state."}}, "run_times": {"relaxation_and_ground_state": ["The learned potential PET-MAD, first guess at the structure, which DFT may not use (12 atoms): 14 s on 4 vCPUs (AMD EPYC).", "r²SCAN+rVV10 single point, 2 runs (12 atoms, spin-polarised): 22 s (32 k-points) and 44 s (40 k-points) on 4 vCPUs (Intel Xeon).", "r²SCAN+rVV10 single point, 3 runs (12 atoms): from 11 s (96 k-points, spin-polarised, light settings) to 22 s (96 k-points, light settings) on 16 vCPUs, summing to 45 s.", "r²SCAN+rVV10 relaxation, 3 runs (12 atoms): from 9 s (45 k-points, 4 steps) to 26 s (252 k-points, 6 steps) on 16 vCPUs (AMD EPYC), summing to 54 s.", "r²SCAN+rVV10 single point with band energies (12 atoms, 135 k-points, bands at 210 k-points): 18 s on 16 vCPUs (AMD EPYC).", "r²SCAN+rVV10 single point with density of states (12 atoms, 48 k-points, 384-point k-mesh for the density of states): 13 s on 16 vCPUs (AMD EPYC).", "r²SCAN+rVV10+SOC single point with density of states (12 atoms, 48 k-points, 384-point k-mesh for the density of states): 43 s on 16 vCPUs (AMD EPYC).", "Together these used 51 vCPU-minutes."]}}